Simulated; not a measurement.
{"formula": "Sc6SiP2Te3", "space_group": "C2/m", "property": "electric field gradients and quadrupole couplings", "method": {"name": "r²SCAN", "program": "dft", "known_error": "In our tests on 74 crystals, 83 quadrupole couplings of various elements lay typically 10% from the measured ones, and within 25% four times in five, though small ones can be far off."}, "notes": ["The gradients are for atoms at rest. Vzz is the tensor's principal value of largest size. A coupling is the size of eQVzz/h, for the isotope's tabulated quadrupole moment Q (Stone, IAEA, INDC(NDS)-0833, 2021). A site's number counts its element's sites in the structure's order.", "Spin–orbit coupling is left out, which can move the gradients at and beside Te. In our tests it moved some heavy elements' by next to nothing, and Bi's in Bi₂Se₃ by over half."], "caution": "Some of these results are doubtful; see the notes after them.", "structure": {"cell": {"a": 17.492, "b": 3.933, "c": 8.066, "beta": 105.26}, "sites": [["Sc", "4i", 0.1586, 0, 0.1084], ["Sc", "4i", 0.1765, 0, 0.5607], ["Sc", "4i", 0.4911, 0, 0.7692], ["Si", "2a", 0, 0, 0], ["P", "4i", 0.3327, 0, 0.6646], ["Te", "2c", 0, 0, 0.5], ["Te", "4i", 0.333, 0, 0.1671]], "relaxed_in": "r²SCAN", "starting_structure": "a calculated one from the Alexandria database"}, "values": {"sites": {"Sc1": {"Vzz_1e21_V_per_m2": -1.1, "asymmetry": 0.18, "Vzz_axis": "towards a neighbouring Si", "isotope": "45Sc", "quadrupole_coupling_size_MHz": 5.87, "highest_NQR_line_MHz": 1.25}, "Sc2": {"Vzz_1e21_V_per_m2": 0.19, "asymmetry": 0.15, "Vzz_axis": "at 57° to its shortest bond (to P)", "isotope": "45Sc", "quadrupole_coupling_size_MHz": 1.02, "highest_NQR_line_MHz": 0.217}, "Sc3": {"Vzz_1e21_V_per_m2": 1.03, "asymmetry": 0.31, "Vzz_axis": "along its bonds to P and Te", "isotope": "45Sc", "quadrupole_coupling_size_MHz": 5.46, "highest_NQR_line_MHz": 1.16}, "Si": {"Vzz_1e21_V_per_m2": 0.2, "asymmetry": 0.74}, "P": {"Vzz_1e21_V_per_m2": -0.12, "asymmetry": 0.23}, "Te1": {"Vzz_1e21_V_per_m2": 4.88, "asymmetry": 0.09}, "Te2": {"Vzz_1e21_V_per_m2": 4.93, "asymmetry": 0.12}}}, "ground_state": {"method": "r²SCAN", "program": "dft", "energy_above_hull_meV_per_atom": 33, "magnetic_order": "none"}, "notes_on_the_results": {"notes": ["At Sc2, a coarser mesh of k-points changes the gradient by 6%.", "At Si, P, Te1 and Te2, a coarser mesh of k-points may change the gradient by up to a quarter, or by 0.04 × 10²¹ V/m² where it is small."]}, "run_times": {"this_property": ["r²SCAN single point with electric field gradients, 2 runs (12 atoms): 16 s (405 k-points) and 28 s (756 k-points) on 16 vCPUs (AMD EPYC)."]}}